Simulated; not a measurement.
{"formula": "K6OCl4", "space_group": "R-3c", "property": "spin–orbit splittings at the band edges", "method": {"name": "r²SCAN with spin–orbit coupling", "program": "dft", "known_error": "In our tests on 11 semiconductors with no atom heavier than tellurium, r²SCAN's split-off energies were typically 5% under the measured ones (in Carrier and Wei, arXiv:cond-mat/0403409), while its gaps are usually too narrow, and its spin splittings have had only one test against measurement (Sakano et al., arXiv:1205.3005)."}, "notes": ["The bands, and so the gap, were made self-consistent with spin–orbit coupling, with no atom moved.", "The crystal has an inversion, which with time reversal keeps every level twofold, so no band's spins are split.", "The remaining notes are on the crystal's structure and ground state.", "The gap in r²SCAN+rVV10 is typically 20 to 30% too narrow, by our tests."], "structure": {"cell": {"a": 11.897, "c": 15.037}, "sites": [["K", "36f", 0.0262, 0.1843, 0.4011], ["O", "6b", 0, 0, 0], ["Cl", "6a", 0, 0, 0.25], ["Cl", "18e", 0.3705, 0, 0.25]], "relaxed_in": "r²SCAN+rVV10", "starting_structure": "a calculated one from the Alexandria database"}, "values": {"r²SCAN_gap_without_the_coupling_eV": 2.4, "r²SCAN_gap_with_the_coupling_eV": 2.4, "valence_top_at": "Γ", "conduction_bottom_at": "Γ", "valence_spin_splitting_meV": 0, "valence_spin_splitting_coefficient_α_eV_Å": 0, "conduction_spin_splitting_meV": 0, "conduction_spin_splitting_coefficient_α_eV_Å": 0}, "ground_state": {"method": "r²SCAN+rVV10", "program": "dft", "energy_above_hull_meV_per_atom": 5, "magnetic_order": "none"}, "notes_on_the_results": {"notes": ["Without the coupling, neither edge is a threefold level that lies clear of the other bands, so no split-off energy is given."]}, "run_times": {"this_property": ["r²SCAN single point, 2 runs (22 atoms): 16 s (3×3×3 k-mesh) and 27 s (80 k-points) on 4 vCPUs (Intel Xeon).", "r²SCAN single point with band energies (22 atoms, 3×3×3 k-mesh, bands at 27 k-points): 10 s on 16 vCPUs (Intel Xeon).", "r²SCAN single point with band energies (22 atoms, 3×3×3 k-mesh, bands at 3 k-points): 16 s on 4 vCPUs (Intel Xeon).", "r²SCAN+SOC single point with band energies (22 atoms, 3×3×3 k-mesh, with a search for the band edges over many further k-points): 23 s on 16 vCPUs (Intel Xeon).", "Together these used 13 vCPU-minutes."]}}